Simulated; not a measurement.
{"series": "Guests making the same hops into vacancies of amorphous Ta₂N, in which only the guest changes", "guest": "Sn", "host": "amorphous Ta₂N", "what": "One Sn atom on a site of Ta, hopping into a vacancy of that site's element beside it. A real glass needn't diffuse by vacancies, which can close up, above all when it's warm.", "method": "Plane-wave PAW DFT in our DFT code, in neutral cells at the host's own lattice, with a Gaussian smearing of 0.1 eV and no vibrational terms. r²SCAN relaxed the atoms to about 0.025 eV/Å, and ran climbing-image elastic bands to 0.06, at the one k-point (¼, ¼, ¼) and without the program's default test that a top has only one unstable direction. Its energies are single points with a search for lower electronic states, on a shifted 2×2×2 mesh, with a smooth cutoff centred on 510 eV, and are extrapolated to no smearing. PBEsol and RPBE have the same structures, scaled to the host's volume in that functional, with no relaxation or search of their own, so a very low barrier can come out negative. They start from r²SCAN's state, or for a foreign guest from V to Ni afresh, with a moment on it.", "search": "The learned potential PET-MAD-S 1.6 tried 24 random vacancies, each with up to three of its nearest like atoms. 23 stayed open at both ends of a hop with a barrier, and each took its easiest such hop. r²SCAN ran 12 of them for the host's own atom, and these are among those that it confirmed. So they aren't a fair sample of all its sites, and probably favour that atom over a guest. A guest starts from that atom's band. The potential also relaxed three bowed paths for it, and r²SCAN ran the lowest that went another way, if that was about as low. Other neighbours' hops, and the vacancy's way back round the guest, weren't tried.", "definitions": "The substitution energy is that of exchanging a host atom for the guest, with both elements as reservoirs. It and the binding count from any lower state to which the host relaxed once its atom was put back (host_settled_by_eV). A vacancy's formation energy is against its own element too. The binding is positive where the guest makes the vacancy cheaper to form. The barrier is the path's top over its start. The activation over the host's own atom is the guest's barrier, less that atom's on the same hop and less the binding. An element's reference is its crystal, relaxed in each functional: white (β) Sn; body-centred cubic Ta. A rate is (kT/h) exp(−barrier/kT), with that prefactor assumed, for a guest that is already at the start. It ignores the hop back, and so is no rate of diffusion. Neighbours lie within 0.45 Å of the sum of the two covalent radii. Charges and volumes are Bader's, and are null where the program warned of unstable basins at or beside the guest, and for Be, whose charges proved erratic. Moments are Hirshfeld's, and in a host that is otherwise no magnet a small one on the cell alone may be an artefact. atoms_near lists those within 3.6 Å of the guest, by their x, y and z from it in Å. band is at the one k-point, and gives each image's distance of the guest from its start in Å, and its energy in eV. Of the other bands, an unfinished one was usually stopped as too high, so its top is no saddle, and one to no well ends under 0.05 eV below its top. band's_warnings are the program's own codes. estimated_change_at_a_relaxed_volume_eV comes from the pressures and the bulk modulus, and isn't included in any value.", "lab_check": "This sort of host hasn't been checked. In metallic glasses, changes between guests in the main method's mean activation over the host's own atom missed those in measured activation energies of diffusion by 105% of their size.", "known_errors": "Sites differ, and one guest's barriers in one host scatter by a median 60% of their mean. A missed path leaves a barrier too high. Twice as many bowed paths from another seed moved 48 barriers by a mean of 0.000 eV (0.0% of their mean size). Going from the one k-point to the mesh moved 1309 barriers of voids and vacancies by a mean of 0.05 eV (5% of their mean size), and a 3×3×3 mesh then moved 16 voids' barriers by a mean of 0.02 eV (1% of their mean size). VASP's r²SCAN, on the same structures, differed from 23 barriers by a mean of 0.005 eV (0.5% of their mean size). The test of a top's order left 13 voids' barriers unchanged, 12 of them in metallic glasses. Three more, in trial cells of nitrides, gave no comparison, as the repeat found a lower start. No larger cell was tried.", "the_host": {"cells": "3 periodic cells with no surface, chosen from four or five for a low energy and no strong Bragg peak, though so small a cell can be partly ordered or demixed. Learned potentials quenched them from the melt (NEP89, under 1 GPa, at about 600 K/ps; PET-MAD-S 1.6 at about 3000 K/ps), with springs to keep hot anions from pairing. The learned PET-MAD-S 1.6 annealed each briefly and kept whichever of 460 or more local disturbances, swaps of unlike atoms among them, lowered it, and r²SCAN relaxed it to about zero stress. Such a glass can still settle further, and a deposited film can be more porous, less pure or crystalline.", "atoms_in_a_cell": {"N": 36, "Ta": 72}, "in_r²SCAN_without_spin": {"density_g_cm3": 14.87, "one_cell's_rough_bulk_modulus_GPa": 240, "states_at_the_Fermi_level_per_eV_and_atom": 0.42, "mean_Bader_charges_e": {"N": -1.76, "Ta": 0.88}}}, "over_the_hops": {"on_Ta_sites": {"substitution_energy_eV": {"count": 4, "mean": {"r²SCAN": 2.27, "PBEsol": 2.23, "RPBE": 2.19}, "r²SCAN's_range": [0.92, 3.8], "r²SCAN's_standard_error": 0.78, "methods'_agreement_beyond_0.05_eV": {"on_each_member's_sign": {"agree": 4, "disagree": 0}, "on_each_pair's_order": {"agree": 5, "disagree": 0, "too_close_to_tell": 1}}}, "binding_to_the_vacancy_eV": {"count": 1, "mean": {"r²SCAN": 0.96, "PBEsol": 1.02, "RPBE": 0.96}, "methods'_agreement_beyond_0.05_eV": {"on_each_member's_sign": {"agree": 1, "disagree": 0}}}, "barrier_eV": {"count": 1, "mean": {"r²SCAN": 0.39, "PBEsol": 0.3, "RPBE": 0.3}, "methods'_agreement_beyond_0.05_eV": {"on_each_member's_sign": {"agree": 1, "disagree": 0}}}, "activation_over_the_host's_own_atom_eV": {"count": 1, "mean": {"r²SCAN": -1.29, "PBEsol": -1.3, "RPBE": -1.38}, "methods'_agreement_beyond_0.05_eV": {"on_each_member's_sign": {"agree": 1, "disagree": 0}}}}}, "hops": [{"hop": 1, "cell": 1, "between_sites_of": "Ta", "no_barrier": "From both sites the guest relaxed to within 1 Å of one place, so it makes no hop between them.", "left_the_site": "With no vacancy beside it, the guest slid 1.1 Å off the site.", "no_binding": "The guest's places with and without the vacancy are 2.6 Å apart, so the difference between two sites would count as binding.", "doubts": ["At the start, the guest lies over 1 Å from its place in the hop of the host's own atom."], "substitution_energy_eV": {"r²SCAN": 0.92, "PBEsol": 0.95, "RPBE": 0.96}, "barrier_of_the_host's_own_atom_eV": {"r²SCAN": 0.29, "PBEsol": 0.47, "RPBE": 0.35}, "vacancy's_formation_energy_with_no_guest_eV": {"r²SCAN": 2.66, "PBEsol": 2.77, "RPBE": 2.37}, "in_r²SCAN": {"with_no_vacancy": {"distance_from_the_site_Å": 1.1, "neighbours": {"Ta": {"count": 9, "shortest_Å": 2.78, "mean_Å": 2.98}}, "charge_e": -0.8, "volume_Å³": 23.1, "moment_μB": 0.0}, "at_the_start": {"neighbours": {"N": {"count": 1, "shortest_Å": 2.41, "mean_Å": 2.41}, "Ta": {"count": 7, "shortest_Å": 2.69, "mean_Å": 2.92}}, "charge_e": -0.13, "volume_Å³": 22.2, "moment_μB": 0.0}}}, {"hop": 2, "cell": 1, "between_sites_of": "Ta", "no_barrier": "From both sites the guest relaxed to within 1 Å of one place, so it makes no hop between them.", "no_binding": "The guest's places with and without the vacancy are 3.3 Å apart, so the difference between two sites would count as binding.", "doubts": ["At the start, the guest lies over 1 Å from its place in the hop of the host's own atom."], "substitution_energy_eV": {"r²SCAN": 3.43, "PBEsol": 3.31, "RPBE": 3.31}, "barrier_of_the_host's_own_atom_eV": {"r²SCAN": 1.17, "PBEsol": 1.09, "RPBE": 1.15}, "vacancy's_formation_energy_with_no_guest_eV": {"PBEsol": 1.79, "RPBE": 1.34}, "in_r²SCAN": {"with_no_vacancy": {"distance_from_the_site_Å": 0.3, "neighbours": {"N": {"count": 2, "shortest_Å": 2.21, "mean_Å": 2.31}, "Ta": {"count": 11, "shortest_Å": 2.74, "mean_Å": 3.11}}, "charge_e": 0.33, "volume_Å³": 17.5, "moment_μB": 0.0}, "at_the_start": {"neighbours": {"Ta": {"count": 8, "shortest_Å": 2.76, "mean_Å": 3.0}}, "charge_e": -0.45, "volume_Å³": 23.6, "moment_μB": 0.0, "atoms_near": "N 2.44 -0.91 0.72; Ta 1.52 -2.19 -0.69; Ta -0.99 2.32 1.15; Ta -2.71 0.14 0.70; Ta -1.11 1.85 -1.98; N -0.39 -2.68 -1.24; Ta 1.38 2.60 -0.85; Ta -0.73 -2.46 1.86; Ta -2.20 -1.74 -1.50; N -2.19 -1.04 2.24; Ta 1.69 -1.15 2.63; N 2.87 1.04 -1.38; N 1.23 0.70 3.07; N -0.27 0.69 -3.39; N -0.63 3.45 -0.51"}}}, {"hop": 3, "cell": 2, "between_sites_of": "Ta", "barrier_eV": {"r²SCAN": 0.39, "PBEsol": 0.3, "RPBE": 0.3}, "end_over_start_eV": {"r²SCAN": 0.11, "PBEsol": 0.03, "RPBE": 0.08}, "substitution_energy_eV": {"r²SCAN": 0.93, "PBEsol": 0.84, "RPBE": 0.99}, "binding_to_the_vacancy_eV": {"r²SCAN": 0.96, "PBEsol": 1.02, "RPBE": 0.96}, "activation_over_the_host's_own_atom_eV": {"r²SCAN": -1.29, "PBEsol": -1.3, "RPBE": -1.38}, "barrier_of_the_host's_own_atom_eV": {"r²SCAN": 0.72, "PBEsol": 0.58, "RPBE": 0.71}, "vacancy's_formation_energy_with_no_guest_eV": {"r²SCAN": 1.71, "PBEsol": 1.98, "RPBE": 1.4}, "log10_of_the_hop's_rate_per_s": {"100 °C": {"r²SCAN": 7.6, "PBEsol": 8.8, "RPBE": 8.9, "spread": 1.3}, "400 °C": {"r²SCAN": 10.2, "PBEsol": 10.9, "RPBE": 10.9, "spread": 0.7}}, "in_r²SCAN": {"with_no_vacancy": {"distance_from_the_site_Å": 0.1, "neighbours": {"N": {"count": 1, "shortest_Å": 2.36, "mean_Å": 2.36}, "Ta": {"count": 9, "shortest_Å": 2.75, "mean_Å": 2.97}}, "charge_e": -0.5, "volume_Å³": 21.8, "moment_μB": 0.0}, "at_the_start": {"neighbours": {"N": {"count": 1, "shortest_Å": 2.51, "mean_Å": 2.51}, "Ta": {"count": 8, "shortest_Å": 2.9, "mean_Å": 3.1}}, "charge_e": -0.22, "volume_Å³": 24.4, "moment_μB": 0.0, "atoms_near": "N 1.16 -1.55 -1.60; N -0.80 2.34 0.90; Ta -0.42 2.46 -1.48; Ta -0.51 -1.32 2.53; Ta 2.49 0.23 -1.58; Ta 1.32 -2.69 0.09; Ta -2.46 -1.72 0.15; Ta -2.95 1.10 0.77; Ta -2.51 0.22 -2.12; N -2.03 -1.82 -1.85; N -2.45 2.04 -1.07; N 0.22 0.50 3.35; Ta 0.22 -0.97 -3.39"}, "at_the_top": {"neighbours": {"N": {"count": 1, "shortest_Å": 2.51, "mean_Å": 2.51}, "Ta": {"count": 7, "shortest_Å": 2.79, "mean_Å": 3.1}}, "charge_e": -0.15, "volume_Å³": 24.2, "moment_μB": 0.0, "atoms_near": "N 0.34 -1.46 -2.02; Ta 1.72 0.17 -2.19; Ta -1.44 -1.33 2.10; N -1.78 2.27 0.45; Ta 0.13 -2.98 -0.60; N -0.73 0.48 2.95; Ta 0.05 3.00 1.11; Ta 2.80 -1.49 0.41; Ta -1.29 2.32 -1.85; N 2.03 2.48 0.58; Ta 1.24 -0.46 3.06; N -0.66 -3.22 1.23"}, "moving_most_across_the_top": "the guest", "at_the_end": {"neighbours": {"Ta": {"count": 7, "shortest_Å": 2.78, "mean_Å": 3.03}}, "charge_e": -0.37, "volume_Å³": 24.4, "moment_μB": 0.0}, "jump_Å": 1.45, "neighbours_left_behind": 5, "other_atoms_that_moved_over_1_Å": [], "band": [[0.0, 0.0], [0.1, 0.05], [0.1, 0.06], [0.3, 0.1], [0.7, 0.24], [1.0, 0.29], [1.4, 0.25], [1.4, 0.23]], "other_bands'_tops_eV": ["0.33"], "moved_with_spin": false, "rise_in_the_cell's_pressure_from_start_to_top_GPa": 0.19, "estimated_change_at_a_relaxed_volume_eV": {"barrier": 0.0}}}, {"hop": 4, "cell": 3, "between_sites_of": "Ta", "no_barrier": "From both sites the guest relaxed to within 1 Å of one place, so it makes no hop between them.", "no_binding": "The guest's places with and without the vacancy are 3.1 Å apart, so the difference between two sites would count as binding.", "doubts": ["At the start, the guest lies over 1 Å from its place in the hop of the host's own atom."], "substitution_energy_eV": {"r²SCAN": 3.8, "PBEsol": 3.82, "RPBE": 3.5}, "barrier_of_the_host's_own_atom_eV": {"r²SCAN": 0.5, "PBEsol": 0.61, "RPBE": 0.48}, "vacancy's_formation_energy_with_no_guest_eV": {"PBEsol": 2.78, "RPBE": 2.59}, "in_r²SCAN": {"with_no_vacancy": {"distance_from_the_site_Å": 0.2, "neighbours": {"N": {"count": 4, "shortest_Å": 2.33, "mean_Å": 2.41}, "Ta": {"count": 8, "shortest_Å": 2.79, "mean_Å": 2.98}}, "charge_e": 0.57, "volume_Å³": 17.2, "moment_μB": 0.0}, "at_the_start": {"neighbours": {"N": {"count": 1, "shortest_Å": 2.44, "mean_Å": 2.44}, "Ta": {"count": 10, "shortest_Å": 2.82, "mean_Å": 3.02}}, "charge_e": -0.5, "volume_Å³": 22.6, "moment_μB": 0.0, "atoms_near": "N -0.70 -1.13 -2.05; Ta 2.67 -0.70 0.61; Ta 0.12 -0.24 2.90; Ta -2.47 0.06 -1.62; Ta -2.58 -0.91 1.16; Ta 2.27 1.47 -1.24; Ta -1.46 2.61 -0.09; Ta 0.49 -2.61 1.41; Ta 1.08 -2.43 -1.41; Ta 1.60 1.98 1.80; N -0.21 1.84 2.78; Ta -1.67 -2.76 -1.07; N -1.66 2.07 -2.13"}}}], "run_times": ["r²SCAN relaxations and elastic bands in our DFT code, for a hop into a vacancy, 4 runs (107 atoms): 40 to 65 s each on one H200.", "searches for lower electronic states, and single points in r²SCAN, PBEsol and RPBE, in our DFT code, 10 runs (107 to 108 atoms): 46 to 171 s each on one H200.", "a search for paths on the learned potential PET-MAD-S 1.6, 4 runs (107 atoms): 76 to 738 s each on 4 vCPUs (AMD EPYC).", "r²SCAN relaxations and elastic bands in our DFT code, for a hop into a vacancy, 4 runs (107 atoms): 489 to 3,126 s each on 16 vCPUs (AMD EPYC).", "r²SCAN relaxations in our DFT code, of a guest on the host's site, 4 runs (108 atoms): 325 to 680 s each on 8 vCPUs (AMD EPYC).", "searches for lower electronic states, and single points in r²SCAN, PBEsol and RPBE, in our DFT code, 4 runs (108 atoms): 1,776 to 2,105 s each on 16 vCPUs (AMD EPYC).", "r²SCAN relaxation of an element's crystal in our DFT code, 2 runs (1 to 2 atoms): 11 to 33 s each on 8 vCPUs (AMD EPYC).", "PBEsol relaxation of an element's crystal in our DFT code, 2 runs (1 to 2 atoms): 8 to 26 s each on 8 vCPUs (AMD EPYC).", "RPBE relaxation of an element's crystal in our DFT code, 2 runs (1 to 2 atoms): 9 to 28 s each on 8 vCPUs (AMD EPYC).", "searches for lower electronic states, and single points in r²SCAN, PBEsol and RPBE, in our DFT code (108 atoms): 56 s on one H100."]}